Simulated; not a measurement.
{"formula": "Cd3ZnTe4", "space_group": "I-42m", "property": "point defect", "of": {"defect": "Cd on Zn's site"}, "method": {"name": "DD-RSH-CAM supercell at one k-point, with the atoms held where r²SCAN+rVV10 left them after a search in PBEsol, and corrected for its size", "program": "VASP 6.6.1, with our DFT code for the band gap and the permittivities, and pydefect 0.10.1 for the correction", "known_error": "This sort of defect wasn't checked systematically, but donors' levels deeper than 0.1 eV were 0.4 eV from measured ones on average, and anion vacancies' 0.2 eV."}, "notes": ["Charges from +2 to −2 were calculated, in a supercell of 48 atoms whose images lie 12.0 Å apart. There, at one mean-value k-point, away from Γ, VASP relaxed 13 defect structures with PBEsol, and then, with r²SCAN+rVV10, the best at each charge that the defect held. A relaxation stops, often at its first step in the second functional, once it is predicted to gain under 4 meV more in the first or 8 meV in the second, and that gain is counted. One that runs out of steps may have up to 50 meV left. The size correction (after Kumagai and Oba) uses a static permittivity of 10.4 to 10.5 by axis.", "An electron that might trap itself beside it wasn't sought. Only the nearest neighbours are listed, so longer bonds may be left out.", "The remaining notes are on the crystal's structure and ground state.", "The gap in r²SCAN+rVV10 is typically 20 to 30% too narrow, by our tests.", "With spin–orbit coupling a gap in r²SCAN+rVV10 is usually too narrow, so it needn't be nearer the real one than the gap without."], "values": {"host_band_gap_eV": 2.12, "stable_charges": [0], "transition_levels": []}, "structure": {"cell": {"a": 6.409, "c": 12.79}, "sites": [["Cd", "2a", 0, 0, 0], ["Cd", "4d", 0, 0.5, 0.25], ["Zn", "2b", 0, 0, 0.5], ["Te", "8i", 0.2377, 0.2377, 0.3803]], "relaxed_in": "r²SCAN+rVV10", "starting_structure": "a calculated one from the Alexandria database"}, "ground_state": {"method": "r²SCAN+rVV10", "program": "our DFT code", "energy_above_hull_meV_per_atom": 4, "magnetic_order": "none"}, "notes_on_the_results": {"notes": ["VASP then ran DD-RSH-CAM on one of the defect's structures and on the perfect cell, with the atoms held. Those are the states that were stable in r²SCAN or might become so, and the hybrid hasn't tested any other charge. The valence-band top is the perfect cell's highest level, moved by r²SCAN's step from its k-point to the true top, and the gap of 2.1 eV is DD-RSH-CAM's by our DFT code. These values leave out spin–orbit coupling, which narrows the ground state's gap by 0.27 eV. DD-RSH-CAM's share of exact exchange falls from 100% at short range to 13% at long range, which is the inverse of the crystal's electronic permittivity, and is half way between at 0.4 Å.", "The defect is neutral at every Fermi level, with no level found in the gap. No positive state was found to be stable in the gap. No negative state was found to be stable in the gap.", "Counting from the valence-band top, the study from r²SCAN+rVV10's energies, in HSE06's gap of 1.7 eV, has no level in the gap.", "At a charge of 0, it has 4 Te at 2.79 Å, where Zn had 4 Te at 2.64 Å."]}, "run_times": {"this_property": ["Our DFT code, r²SCAN DFPT permittivity and Born charges with their ground state (8 atoms, 5×5×5 k-mesh, 7×7×7 k-mesh for the density and further k-points of its own for the field's response): 1.8 min on 4 vCPUs (AMD EPYC).", "Our DFT code, RPA@r²SCAN dielectric matrix at one q-point with its ground state (8 atoms, 4 k-points, 1,096 empty bands, 150 eV screening cutoff): 28 s on 16 vCPUs (AMD EPYC).", "Our DFT code, DD-RSH-CAM single point (8 atoms, 75 k-points): 62 s on 16 vCPUs (AMD EPYC).", "Our DFT code, r²SCAN single point, 2 runs (8 atoms): 5 s (32 k-points) and 12 s (147 k-points) on 4 vCPUs (Intel Xeon).", "Our DFT code, r²SCAN single point with band energies, 3 runs (8 atoms): from 6 s (32 k-points, bands at 3 k-points) to 19 s (32 k-points, bands at 39 k-points) on 4 vCPUs, summing to 40 s.", "Our DFT code, HSE06 single point (8 atoms, 75 k-points): 46 s on 16 vCPUs (Intel Xeon).", "Our DFT code, r²SCAN DFPT Γ-point phonons, permittivity and Born charges with their ground state (8 atoms, 5×5×5 k-mesh, 7×7×7 k-mesh for the density and further k-points of its own for the field's response): 4.1 min on 4 vCPUs (Intel Xeon 6975P-C).", "pydefect, finite-size charge corrections, 13 runs: 2 to 3 s each on 4 vCPUs (AMD EPYC), summing to 38 s.", "Its runs, timed or not, include those on the perfect crystal, and the semilocal search for the defect's structures."]}}